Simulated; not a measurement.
{"formula": "CaNi2Cu3", "space_group": "P6/mmm", "property": "electric field gradients and quadrupole couplings", "method": {"name": "r²SCAN", "program": "our DFT code", "known_error": "In our tests on 74 crystals, 83 quadrupole couplings of various elements lay typically 10% from the measured ones, and within 25% four times in five, though small ones can be far off."}, "notes": ["The gradients are for atoms at rest. Vzz is the tensor's principal value of largest size. A coupling is the size of eQVzz/h, for the isotope's tabulated quadrupole moment Q (Stone, IAEA, INDC(NDS)-0833, 2021).", "The gradient at Ni is less sure than the known error says. In our repeats of gradients over 0.3 × 10²¹ V/m² that passed our other checks, our DFT code's and VASP's sizes differed by over a quarter at 17 of 48 sites of Ni and 12 of 44 of Ir, against 4% of all others."], "caution": "Some of these results are doubtful; see the notes after them.", "values": {"sites": {"Ca": {"Vzz_1e21_V_per_m2": 3.05, "asymmetry": 0.0, "isotope": "43Ca", "quadrupole_coupling_size_MHz": 3.01, "highest_NQR_line_MHz": 0.645}, "Ni": {"Vzz_1e21_V_per_m2": -0.99, "asymmetry": 0.0, "isotope": "61Ni", "quadrupole_coupling_size_MHz": 3.89, "highest_NQR_line_MHz": 1.95}, "Cu": {"Vzz_1e21_V_per_m2": 4.35, "asymmetry": 0.7, "Vzz_axis": "at right angles to c", "isotope": "63Cu", "quadrupole_coupling_size_MHz": 23.2, "highest_NQR_line_MHz": 12.5}}}, "structure": {"cell": {"a": 4.955, "c": 3.959}, "sites": [["Ca", "1a", 0, 0, 0], ["Ni", "2c", "1/3", "2/3", 0], ["Cu", "3g", 0.5, 0, 0.5]], "relaxed_in": "r²SCAN", "starting_structure": "a calculated one from the Open Quantum Materials Database"}, "ground_state": {"method": "r²SCAN", "program": "our DFT code", "energy_above_hull_meV_per_atom": 24, "magnetic_order": "none"}, "notes_on_the_results": {"notes": ["By Löwdin's projections, Cu's d orbitals hold 9.75 electrons, and dxy + dx²−y² − (dxz + dyz)/2 − dz² is −0.04, with z along the axis of Vzz. These counts move charge from anions to cations, so they compare only between sites with like neighbours, and to about 0.03 electron. A positive imbalance makes Vzz more positive, but uneven p orbitals, which aren't counted, often outweigh it.", "At Ca and Ni, a coarser mesh of k-points may change the gradient by up to a quarter, or by 0.04 × 10²¹ V/m² where it is small."]}, "run_times": {"this_property": ["Our DFT code, r²SCAN single point with electric field gradients (6 atoms, 6,069 k-points): 13 s on 16 vCPUs (AMD EPYC).", "Our DFT code, r²SCAN single point with electric field gradients (6 atoms, 2,704 k-points): 20 s on 4 vCPUs (AMD EPYC).", "Our DFT code, r²SCAN single point (6 atoms, 1,300 k-points): 17 s on 4 vCPUs (AMD EPYC).", "Together these used 5.9 vCPU-minutes."]}}